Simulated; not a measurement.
{"defect": "Zn in place of Hf", "place": "5.6 Å into the amorphous HfO₂ from interface 2, amorphous InGa₃Zn₂O₈ over amorphous HfO₂", "stack": "amorphous HfO₂ on amorphous InGa₃Zn₂O₈", "series": ["Zn on the Hf site of amorphous HfO₂ in a stack of amorphous HfO₂ on amorphous InGa₃Zn₂O₈, by its depth at interface 2, amorphous InGa₃Zn₂O₈ over amorphous HfO₂"], "model": "The clean cell has 260 atoms and is 11.0 × 11.0 Å in the plane. It repeats 14 Å of amorphous InGa₃Zn₂O₈ and 12 Å of amorphous HfO₂, with no vacuum. The periodic stack has 14 Å of amorphous InGa₃Zn₂O₈ and 12 Å of amorphous HfO₂, with two abrupt interfaces and no hydrogen. Both glasses were melted and quenched together, with walls to keep their cations from mixing, on the learned potential NEP89, and then annealed on the learned potential PET-MAD, while a restraint kept the layers from polarising along the normal. This one was chosen from 8 that r²SCAN relaxed, by their energies, gaps, built-in fields and odd coordinations. It was quenched as InGaZnO₄, and Ga then replaced half of the In, evenly in depth and on the sites with fewer neighbours. r²SCAN aged it by keeping whichever of 601 local disturbances lowered it, and relaxed its atoms and its period at a fixed area. The glass rearranged on that replacement, with atoms moving by up to 2.3 Å, so a site may have other neighbours than in the InGaZnO₄ stack. It is one model of many possible local structures.", "method": "Plane-wave PAW DFT in our DFT code, with waves that fade out about a cutoff of 510 eV and end at 561, the one k-point (¼, ¼, ¼) and 0.01 eV of Gaussian smearing. The meta-GGA r²SCAN and the screened hybrid HSE06 each relaxed all the atoms, at a fixed lattice. The learned potential PET-MAD, which knows no charge, relaxed 50 starts near this site and proposed 19 forms. Rough neutral single points, and then the relaxed states' orbitals, suggested which charges could be stable with the Fermi level between about -0.1 and 4.5 eV on HSE06's scale below. No charge past ±4 was tried, nor past ±2 in a cell that differs from the clean one only by an O atom or an added H. r²SCAN relaxed the likeliest forms, and some that were built by rule, with the charge +4, +3, +2, +1, 0, −1 or −2. In each charge that it held, it also relaxed any new form among the lowest two that another learned potential found from those forms and 32 or more distortions. That search had two rounds, whose starts and forms are counted together, repeats included. The second had more and other distortions, and handed up to twice as many forms to r²SCAN. HSE06 relaxed the lowest of them and further starts, with the charge +2, +1, 0, −1 or −2. Each charge's lowest state was then solved again, in every functional, with a free spin and a search for lower electronic states. A charge counts only if it stays at the defect. Its periodic images are removed by this study's own solution of Komsa and Pasquarello's model, with a Gaussian charge and a fitted dipole between layers of calculated permittivity, lined up at the far atoms. As a check, HSE06 relaxed each state again in a cell of twice the area, without that search. A layer's band edges are calculated apart, in the same functional on a k-mesh, and lined up by the potential at its inner atoms. They are the bulk material's, and lack a thin layer's confinement, though a monolayer's are those of the lone sheet. A crystal's have r²SCAN's shift from spin–orbit coupling, which nothing else has, and a glass's lie in the tails of its bands. No energy has vibrations or temperature.", "known_errors": "Against 10 measured levels of dangling bonds at Si and SiC under SiO₂, HSE06 was 0.58 eV off on average (28% of the gap). That failed our check, as it did no better between like cases than predicting no change. On Si its +1/0 levels were on average 0.31 eV too low (28%), and its 0/−1 levels 0.13 eV too high (12%). On SiC those of a C adatom over a second-layer C, which may not be the measured centre, were 2.01 eV too high (62%). Against 46 measured levels of main-group defects in bulk crystals, placed in the middle of such stacks' channels, HSE06 gave a value for 43, and was 0.13 eV off on average (7% of the gap). That missed our marks, but beat predicting no change between like cases. Against 24 measured levels of transition metals placed likewise, HSE06 was 0.18 eV off on average (13% of the gap). That passed our check. Against 9 measured levels in insulators, which are less surely assigned, HSE06 gave a value for 7, and was 0.54 eV off on average (8% of the insulator's calculated gap), mostly too low. That missed our marks, but beat predicting no change between like cases. Against 36 measured valence offsets at insulators, HSE06 was 0.73 eV off on average (36% of their size), mostly too low. That missed our marks, but beat predicting no change between like cases. HSE06's isotropic hyperfine couplings were a median of 22% from 9 measured ones. That missed our marks, but beat predicting no change between like cases. A 4×4 k-mesh moved r²SCAN's formation energies of seven defects by up to 0.03 eV (about 1%) in a stack on Si that is 12 Å wide, and a Si vacancy's by 0.18 eV (about 5%) in one of 11 Å. The search for forms had one round unless the method says two, and it can miss a lower one, above all in a glass. After one round, a harder search put some charge over 0.1 eV lower in r²SCAN in 18 of 70 random defects, by 0.55 eV on average (19% of those formation energies) and up to 1.3. After two, a third round did so in 8 of 50 others, by 0.47 eV on average (23% of those formation energies) and up to 1.0. A state with fewer than two unpaired electrons had our DFT code's light search for lower electronic states, and its standard one lowered none of 180 such states. In 139 defects, VASP's r²SCAN levels on the same structures differed by 0.02 eV on average (0.8% of the first layer's HSE06 gap).", "notes": ["In HSE06's charge 0, −1 and −2 the stack has rebonded well beyond the defect, and an atom over 5 Å away has moved by over 1 Å. Its energy and levels include that rearrangement.", "In HSE06's charge +2 and 0 the stack's own anions have bonded to each other (O97–O127 and O184–O202), which takes two holes. A level that makes such a bond may be the stack's own, and the search reaches it beside only some defects.", "A cell of twice the area moves HSE06's energy of charge +2 by +0.44 eV and +1 by +0.21 eV, so the values aren't converged to better than that.", "In a cell of twice the area, charge −1 relaxed to other bonds, which is part of its change there.", "In HSE06's charge 0 the atoms that have moved or rebonded reach nearly or right across the cell, so that form may need its own periodic images. ", "The defect may have further levels in its own layer's wider gap, since a charge whose orbital lies in the bands of amorphous InGa₃Zn₂O₈ can't be kept on it here.", "A level within about 1 eV of an edge of amorphous HfO₂ may be that of a carrier which the glass traps by itself, beside the defect.", "In HSE06 the valence band of amorphous HfO₂ reaches into the gap of amorphous InGa₃Zn₂O₈, to 0.10 eV, so a level or a Fermi level under that lies in that band."], "conventions": "Edges, levels and orbitals count from each functional's own valence edge of amorphous InGa₃Zn₂O₈, where that layer comes nearest to the defect. A formation energy has the Fermi level there, and exchanges atoms with hcp Zn and hcp Hf. A solid element has its r²SCAN structure, a dense k-mesh, and no spin unless it's Cr, Mn, Fe, Co or Ni. A hybrid's energy for a metal is a doubtful zero, as the program often warned there of an unstable state, and its search lowered Co and Ni by 0.1 to 0.3 eV an atom. Atoms keep their numbers in the clean stack. The near atoms' places count from the defect's centre, with z across the layers. Each is at its periodic image nearest that, so a bond may cross the cell's edge. An IAO charge is an atom's charge in our DFT code's intrinsic atomic orbitals. A distortion includes any shift of whole layers against each other, which so small a cell can exaggerate.", "the_site_in_the_clean_stack_in_HSE06": {"atoms": [{"atom": "Hf153", "bonds_angstrom": ["O 2.036", "O 2.075", "O 2.135", "O 2.142", "O 2.169", "O 2.219", "O 2.230"], "iao_charge": 1.58}]}, "band_edges_eV": {"HSE06": {"amorphous InGa₃Zn₂O₈": {"valence": 0.0, "conduction": 2.86}, "amorphous HfO₂": {"valence": 0.1, "conduction": 5.66}}, "HISS": {"amorphous InGa₃Zn₂O₈": {"valence": 0.0, "conduction": 3.81}, "amorphous HfO₂": {"valence": 0.16, "conduction": 6.51}}, "TASK": {"amorphous InGa₃Zn₂O₈": {"valence": 0.0, "conduction": 2.71}, "amorphous HfO₂": {"valence": -0.04, "conduction": 5.28}}, "r²SCAN": {"amorphous InGa₃Zn₂O₈": {"valence": 0.0, "conduction": 1.71}, "amorphous HfO₂": {"valence": -0.03, "conduction": 4.42}}}, "lowest held charges as the Fermi level rises through the gap of amorphous InGa₃Zn₂O₈": {"HSE06": ["+2", "0", "−2"], "HISS": ["+2", "0", "−2"], "TASK": ["0", "−2"], "r²SCAN": ["0", "−2"]}, "charge_transition_levels": [{"charges": "+2/+1", "eV": {"HSE06": 1.29, "HISS": 1.9, "TASK": 0.09, "r²SCAN": 0.13}, "against amorphous InGa₃Zn₂O₈": {"in the gap": ["HSE06", "HISS", "TASK", "r²SCAN"]}, "in_HSE06": {"both_charges_can_be_the_lowest": false, "note": "The two charges differ in their bonds, so the distortion and any relaxation energy include that rebonding, which may have a barrier.", "from the edges of amorphous InGa₃Zn₂O₈, eV": {"over_valence": 1.29, "under_conduction": 1.57}, "from the edges of amorphous HfO₂, eV": {"over_valence": 1.18, "under_conduction": 4.37}, "eV in a cell of twice the area": 1.06}}, {"charges": "+2/0", "eV": {"HSE06": 0.91, "HISS": 1.35, "TASK": -0.13, "r²SCAN": -0.01}, "against amorphous InGa₃Zn₂O₈": {"in the gap": ["HSE06", "HISS"], "under the valence edge": ["TASK", "r²SCAN"]}, "in_HSE06": {"both_charges_can_be_the_lowest": true, "mass_weighted_distortion_angstrom_root_u": 17.8, "note": "The two charges differ in their bonds, so the distortion and any relaxation energy include that rebonding, which may have a barrier.", "from the edges of amorphous InGa₃Zn₂O₈, eV": {"over_valence": 0.91, "under_conduction": 1.95}, "from the edges of amorphous HfO₂, eV": {"over_valence": 0.8, "under_conduction": 4.75}}}, {"charges": "+1/0", "eV": {"HSE06": 0.53, "HISS": 0.81, "TASK": -0.35, "r²SCAN": -0.16}, "against amorphous InGa₃Zn₂O₈": {"in the gap": ["HSE06", "HISS"], "under the valence edge": ["TASK", "r²SCAN"]}, "in_HSE06": {"both_charges_can_be_the_lowest": false, "mass_weighted_distortion_angstrom_root_u": 19.1, "note": "The two charges differ in their bonds, so the distortion and any relaxation energy include that rebonding, which may have a barrier.", "from the edges of amorphous InGa₃Zn₂O₈, eV": {"over_valence": 0.53, "under_conduction": 2.33}, "from the edges of amorphous HfO₂, eV": {"over_valence": 0.42, "under_conduction": 5.13}}}, {"charges": "0/−1", "eV": {"HSE06": 1.57, "HISS": 2.2, "TASK": 0.38, "r²SCAN": 0.42}, "against amorphous InGa₃Zn₂O₈": {"in the gap": ["HSE06", "HISS", "TASK", "r²SCAN"]}, "in_HSE06": {"both_charges_can_be_the_lowest": false, "mass_weighted_distortion_angstrom_root_u": 6.6, "note": "The two charges differ in their bonds, so the distortion and any relaxation energy include that rebonding, which may have a barrier.", "from the edges of amorphous InGa₃Zn₂O₈, eV": {"over_valence": 1.57, "under_conduction": 1.3}, "from the edges of amorphous HfO₂, eV": {"over_valence": 1.46, "under_conduction": 4.09}}}, {"charges": "0/−2", "eV": {"HSE06": 1.35, "HISS": 1.88, "TASK": 0.32, "r²SCAN": 0.42}, "against amorphous InGa₃Zn₂O₈": {"in the gap": ["HSE06", "HISS", "TASK", "r²SCAN"]}, "in_HSE06": {"both_charges_can_be_the_lowest": true, "mass_weighted_distortion_angstrom_root_u": 13.6, "note": "The two charges differ in their bonds, so the distortion and any relaxation energy include that rebonding, which may have a barrier.", "from the edges of amorphous InGa₃Zn₂O₈, eV": {"over_valence": 1.35, "under_conduction": 1.51}, "from the edges of amorphous HfO₂, eV": {"over_valence": 1.25, "under_conduction": 4.31}}}, {"charges": "−1/−2", "eV": {"HSE06": 1.14, "HISS": 1.56, "TASK": 0.26, "r²SCAN": 0.41}, "against amorphous InGa₃Zn₂O₈": {"in the gap": ["HSE06", "HISS", "TASK", "r²SCAN"]}, "in_HSE06": {"both_charges_can_be_the_lowest": false, "mass_weighted_distortion_angstrom_root_u": 8.0, "note": "The two charges differ in their bonds, so the distortion and any relaxation energy include that rebonding, which may have a barrier.", "from the edges of amorphous InGa₃Zn₂O₈, eV": {"over_valence": 1.14, "under_conduction": 1.72}, "from the edges of amorphous HfO₂, eV": {"over_valence": 1.03, "under_conduction": 4.52}, "at the fixed atoms of charge −1": {"vertical_level_eV": 2.75, "relaxation_energy_eV": 1.62}, "eV in a cell of twice the area": 0.94}}], "U = E(q+1) + E(q−1) − 2E(q), in eV, by q": {"+1": {"HSE06": -0.76, "HISS": -1.09, "TASK": -0.44, "r²SCAN": -0.28}, "0": {"HSE06": 1.04, "HISS": 1.39, "TASK": 0.73, "r²SCAN": 0.58}, "−1": {"HSE06": -0.43, "HISS": -0.64, "TASK": -0.12, "r²SCAN": -0.01}}, "charge_states": [{"charge": "+2", "formation_energy_eV": {"HSE06": 7.22, "HISS": 6.76, "r²SCAN": 9.23}, "in_HSE06": {"net_spin_moment_mu_B": 0, "atoms": [{"atom": "Zn261", "bonds_angstrom": {"O135": 1.908, "O248": 1.99, "O71": 2.077, "O202": 2.233, "O120": 2.292}, "iao_charge": 1.53}, {"atom": "Zn57", "bonds_angstrom": {"O85": 1.876, "O73": 1.908, "O237": 1.912}, "bond_angles_degrees": [93.6, 115.5, 147.1], "iao_charge": 1.52, "iao_charge_in_the_clean_stack": 1.52}, {"atom": "O193", "bonds_angstrom": {"Hf178": 2.042, "Hf144": 2.114, "Hf179": 2.14}, "bond_angles_degrees": [100.1, 100.6, 129.5], "iao_charge": -0.78, "iao_charge_in_the_clean_stack": -0.83}, {"atom": "Hf141", "bonds_angstrom": {"O135": 2.02, "O189": 2.058, "O208": 2.062, "O126": 2.075, "O67": 2.165, "O94": 2.175}, "iao_charge": 1.54, "iao_charge_in_the_clean_stack": 1.54}, {"atom": "O184", "bonds_angstrom": {"O202": 1.42, "Hf145": 2.122, "Hf166": 2.231}, "bond_angles_degrees": [73.7, 98.2, 171.9], "iao_charge": -0.45, "iao_charge_in_the_clean_stack": -0.79}, {"atom": "Hf166", "bonds_angstrom": {"O92": 1.996, "O126": 2.029, "O247": 2.037, "O219": 2.042, "O184": 2.231, "O202": 2.284, "O194": 2.68}, "iao_charge": 1.51, "iao_charge_in_the_clean_stack": 1.56}, {"atom": "O221", "bonds_angstrom": {"Hf164": 1.971, "Hf167": 2.196, "Hf176": 2.199}, "bond_angles_degrees": [100.9, 106.7, 145.4], "iao_charge": -0.76, "iao_charge_in_the_clean_stack": -0.77}], "new_bonds_angstrom": {"O71–Zn261": 2.08, "O97–O127": 1.46, "O120–Hf177": 2.3, "O120–Zn261": 2.29, "O135–Zn261": 1.91, "Hf166–O184": 2.23, "Hf178–O242": 2.59, "O184–O202": 1.42, "O202–Zn261": 2.23, "O248–Zn261": 1.99}, "broken_bonds_angstrom": {"Zn57–O193": 2.69, "Hf141–O184": 3.21, "Hf166–O221": 3.21}, "largest_move_of_a_host_atom_angstrom": {"within 5 Å": 1.31, "beyond": 0.51}, "included_correction_for_periodic_images_eV": 0.09, "near_atoms_angstrom": {"Zn261": [0.14, 0.41, -0.16], "O202": [-0.41, -1.72, 0.18], "O135": [-1.07, 1.06, 1.16], "O248": [-0.9, 0.51, -1.85], "O71": [2.03, 0.31, 0.68], "O184": [-0.03, -1.85, 1.55], "O127": [1.54, -1.02, -1.93], "O120": [0.87, 2.43, -0.97], "Hf163": [0.57, -2.99, -1.25], "O88": [-0.87, -2.18, -2.49], "Hf141": [-2.27, 0.22, 2.55], "O200": [1.01, 3.02, 1.52], "Hf154": [2.66, 2.33, 0.14], "Hf168": [-0.1, 2.16, -2.8], "O126": [-2.69, -1.61, 1.66], "Hf164": [-2.42, -0.73, -2.51], "Hf165": [3.43, -0.86, -0.46], "O221": [-3.28, -1.54, -0.94], "Hf166": [-1.69, -3.31, 1.21], "O67": [-0.7, -0.29, 3.94], "Hf145": [0.31, -2.25, 3.6], "Hf179": [2.68, 0.07, -3.38], "O189": [-2.21, 2.19, 3.15], "O208": [-4.09, 0.67, 1.68], "O194": [0.51, -4.48, 0.23], "O193": [1.01, -0.52, -4.58], "O92": [-2.28, -4.21, -0.47], "O73": [-1.32, 1.59, -4.35], "Hf176": [-4.61, -1.18, 0.78], "O219": [-0.69, -3.92, 2.89], "Hf178": [-0.12, -2.21, -4.49], "O94": [-3.54, -0.55, 4.14], "Hf167": [-3.9, -3.56, -1.52], "O247": [-3.11, -4.35, 2.24], "Zn57": [-0.41, 1.27, -6.0], "Hf144": [1.96, -0.81, -6.45], "O237": [1.27, 1.06, -6.89], "O85": [-1.79, 2.0, -7.04]}}, "change of HSE06's formation energy in a cell of twice the area, eV": 0.44}, {"charge": "+1", "formation_energy_eV": {"HSE06": 8.51, "HISS": 8.66, "r²SCAN": 9.36}, "in_HSE06": {"net_spin_moment_mu_B": 1, "atoms": [{"atom": "Zn261", "bonds_angstrom": {"O135": 1.954, "O248": 2.023, "O127": 2.153, "O71": 2.187, "O202": 2.239, "O120": 2.264}, "iao_charge": 1.54}, {"atom": "O97", "bonds_angstrom": {"Hf163": 2.091, "Hf172": 2.221, "Hf178": 2.295, "Hf179": 2.46}, "bond_angles_degrees": [98.1, 98.2, 101.3, 106.7, 117.2, 136.7], "iao_charge": -0.55, "iao_charge_in_the_clean_stack": -0.77}, {"atom": "O127", "bonds_angstrom": {"Hf179": 2.093, "Zn261": 2.153, "Hf165": 2.264, "Hf163": 2.275}, "bond_angles_degrees": [90.0, 101.0, 101.3, 101.3, 125.7, 128.6], "iao_charge": -0.77, "iao_charge_in_the_clean_stack": -0.77}, {"atom": "Hf141", "bonds_angstrom": {"O135": 2.017, "O208": 2.062, "O126": 2.07, "O189": 2.07, "O67": 2.171, "O94": 2.206}, "iao_charge": 1.54, "iao_charge_in_the_clean_stack": 1.54}, {"atom": "O184", "bonds_angstrom": {"O202": 1.422, "Hf145": 2.106, "Hf166": 2.259}, "bond_angles_degrees": [70.9, 98.3, 168.9], "iao_charge": -0.45, "iao_charge_in_the_clean_stack": -0.79}, {"atom": "Hf166", "bonds_angstrom": {"O92": 2.004, "O219": 2.045, "O126": 2.052, "O247": 2.058, "O202": 2.241, "O184": 2.259, "O194": 2.57}, "iao_charge": 1.53, "iao_charge_in_the_clean_stack": 1.56}, {"atom": "O221", "bonds_angstrom": {"Hf164": 1.973, "Hf167": 2.185, "Hf176": 2.191}, "bond_angles_degrees": [101.4, 108.1, 143.6], "iao_charge": -0.76, "iao_charge_in_the_clean_stack": -0.77}], "new_bonds_angstrom": {"O71–Zn261": 2.19, "O120–Hf177": 2.42, "O120–Zn261": 2.26, "O127–Zn261": 2.15, "O135–Zn261": 1.95, "Hf166–O184": 2.26, "O184–O202": 1.42, "O202–Zn261": 2.24, "O248–Zn261": 2.02}, "broken_bonds_angstrom": {"Hf141–O184": 3.12, "Hf166–O221": 3.22}, "largest_move_of_a_host_atom_angstrom": {"within 5 Å": 1.27, "beyond": 0.41}, "hirshfeld_spins": {"O97": 0.51, "O127": 0.27, "O242": 0.13}, "hyperfine_couplings_MHz": [{"atom": "O97", "isotope": "O-17", "isotropic": -44.6, "principal_values": [-235.6, 50.8, 51.1]}, {"atom": "O127", "isotope": "O-17", "isotropic": -45.5, "principal_values": [-145.6, 4.4, 4.8]}, {"atom": "O242", "isotope": "O-17", "isotropic": -57.7, "principal_values": [-105.0, -34.3, -33.6]}, {"atom": "O71", "isotope": "O-17", "isotropic": -7.5, "principal_values": [-14.7, -4.1, -3.9]}], "included_correction_for_periodic_images_eV": 0.0, "near_atoms_angstrom": {"Zn261": [0.19, 0.38, -0.25], "O202": [-0.42, -1.74, 0.17], "O135": [-1.02, 1.05, 1.12], "O248": [-1.05, 0.58, -1.84], "O71": [2.1, 0.4, 0.81], "O127": [1.47, -0.71, -1.61], "O184": [-0.03, -1.8, 1.54], "O120": [0.85, 2.43, -0.95], "Hf163": [0.7, -2.84, -1.33], "Hf141": [-2.23, 0.2, 2.5], "O88": [-0.87, -2.1, -2.46], "Hf165": [3.4, -0.79, -0.43], "Hf168": [-0.16, 2.19, -2.76], "O126": [-2.68, -1.62, 1.63], "O200": [1.02, 3.04, 1.55], "Hf154": [2.65, 2.38, 0.16], "Hf164": [-2.46, -0.7, -2.51], "O221": [-3.31, -1.55, -0.95], "Hf166": [-1.65, -3.33, 1.16], "O67": [-0.67, -0.27, 3.93], "Hf179": [2.51, 0.0, -3.27], "O97": [1.66, -2.3, -3.11], "Hf145": [0.33, -2.24, 3.57], "O189": [-2.16, 2.17, 3.12], "O194": [0.5, -4.38, 0.19], "O208": [-4.05, 0.68, 1.66], "Hf176": [-4.61, -1.17, 0.78], "O92": [-2.34, -4.26, -0.48], "O219": [-0.67, -3.92, 2.85], "Hf178": [-0.19, -2.2, -4.46], "O94": [-3.52, -0.54, 4.12], "Hf167": [-3.95, -3.56, -1.53], "O247": [-3.08, -4.35, 2.23], "Hf172": [3.62, -3.36, -3.12]}}, "change of HSE06's formation energy in a cell of twice the area, eV": 0.21, "higher_forms_without_the_electronic_search": {"r²SCAN": [{"eV_higher": 0.27, "net_spin_moment_mu_B": 1, "new_bonds_angstrom": {"O71–Zn261": 2.25, "O120–Hf177": 2.45, "O120–Zn261": 2.12, "O127–Zn261": 1.99, "O135–Zn261": 1.95, "O184–O202": 1.32, "O248–Zn261": 2.05}, "broken_bonds_angstrom": {"Hf141–O184": 3.19}}]}}, {"charge": "0", "formation_energy_eV": {"HSE06": 9.04, "HISS": 9.47, "r²SCAN": 9.2}, "in_HSE06": {"net_spin_moment_mu_B": 0, "atoms": [{"atom": "Zn261", "bonds_angstrom": {"O135": 1.918, "O202": 2.02, "O248": 2.05, "O71": 2.125}, "bond_angles_degrees": [98.0, 103.3, 105.1, 105.7, 112.5, 132.1], "iao_charge": 1.52}, {"atom": "Ga6", "bonds_angstrom": {"O234": 1.859, "O118": 1.883, "O203": 1.888, "O75": 1.961, "O240": 2.127}, "iao_charge": 1.07, "iao_charge_in_the_clean_stack": 1.07}, {"atom": "O93", "bonds_angstrom": {"In24": 2.126, "In37": 2.141, "Zn56": 2.165, "In32": 2.359}, "bond_angles_degrees": [88.3, 92.0, 95.2, 95.3, 145.4, 161.4], "iao_charge": -0.94, "iao_charge_in_the_clean_stack": -0.83}, {"atom": "Zn44", "bonds_angstrom": {"O110": 1.992, "O230": 2.013, "O186": 2.054, "O67": 2.136}, "bond_angles_degrees": [75.6, 79.2, 82.8, 86.4, 121.5, 157.6], "iao_charge": 1.53, "iao_charge_in_the_clean_stack": 1.52}, {"atom": "O231", "bonds_angstrom": {"Ga10": 2.018, "In24": 2.121, "In32": 2.138}, "bond_angles_degrees": [102.4, 104.7, 112.0], "iao_charge": -0.85, "iao_charge_in_the_clean_stack": -0.94}, {"atom": "Zn50", "bonds_angstrom": {"O125": 1.983, "O103": 1.993, "O230": 1.998, "O70": 2.133}, "bond_angles_degrees": [83.1, 84.2, 89.3, 90.5, 120.2, 156.6], "iao_charge": 1.5, "iao_charge_in_the_clean_stack": 1.49}, {"atom": "O96", "bonds_angstrom": {"Zn46": 1.937, "Zn52": 1.954, "Zn49": 1.978}, "bond_angles_degrees": [98.0, 104.5, 155.9], "iao_charge": -1.39, "iao_charge_in_the_clean_stack": -1.38}, {"atom": "Zn56", "bonds_angstrom": {"O253": 1.938, "O118": 1.949, "O116": 1.987, "O93": 2.165}, "bond_angles_degrees": [89.1, 89.6, 90.4, 95.6, 124.3, 140.1], "iao_charge": 1.54, "iao_charge_in_the_clean_stack": 1.54}], "new_bonds_angstrom": {"Ga10–O231": 2.02, "Ga35–O186": 2.08, "Zn44–O67": 2.14, "Zn56–O93": 2.16, "O67–Hf155": 2.23, "O71–Zn261": 2.12, "O97–O127": 1.46, "O120–Hf177": 2.19, "O135–Zn261": 1.92, "Hf152–O184": 2.32, "Hf171–O255": 2.54, "Hf178–O242": 2.55, "O202–Zn261": 2.02, "O248–Zn261": 2.05}, "broken_bonds_angstrom": {"Ga6–O93": 2.74, "Zn44–O231": 2.54, "Zn50–O96": 2.49, "Zn56–O83": 2.57, "Zn57–O193": 2.73, "O67–Hf141": 2.95, "O67–Hf145": 4.11, "Hf163–O232": 3.06}, "largest_move_of_a_host_atom_angstrom": {"within 5 Å": 1.3, "beyond": 1.26}, "included_correction_for_periodic_images_eV": -0.06, "near_atoms_angstrom": {"Zn261": [0.0, 0.0, 0.0], "O135": [-1.09, 1.11, 1.12], "O202": [-0.36, -1.97, 0.28], "O248": [-0.88, 0.46, -1.79], "O71": [1.99, 0.24, 0.71], "O127": [1.52, -1.05, -1.92], "O120": [0.89, 2.5, -1.01], "Hf163": [0.51, -3.02, -1.2], "Hf154": [2.58, 2.28, 0.18], "Hf141": [-2.24, 0.31, 2.6], "Hf168": [-0.09, 2.1, -2.75], "O184": [-0.45, -0.44, 3.41], "O88": [-0.89, -2.23, -2.55], "O126": [-2.71, -1.5, 1.69], "O200": [1.03, 3.03, 1.5], "Hf164": [-2.4, -0.76, -2.51], "Hf165": [3.42, -0.88, -0.45], "O67": [-1.26, 1.17, 5.24], "O186": [-3.56, 2.36, 5.93], "Zn44": [-2.19, 1.43, 7.15], "O110": [-2.13, -0.55, 7.31], "O125": [-1.11, -5.23, 5.61], "O230": [-1.49, 3.31, 6.95], "Ga10": [1.96, 0.39, 7.86], "O231": [0.17, 1.31, 8.05], "In32": [0.54, 3.34, 7.49], "Zn49": [-3.68, -1.79, 7.66], "O75": [2.67, 3.79, 7.53], "Zn50": [-1.97, 5.21, 7.31], "O96": [-3.28, -3.72, 7.78], "Zn46": [-4.6, -4.56, 6.62], "O203": [3.26, 1.38, 8.74], "O70": [0.02, 5.35, 8.07], "Zn52": [-1.97, -3.64, 9.22], "In24": [-0.41, 1.5, 10.09], "O103": [-3.45, 4.59, 8.49], "Ga6": [3.39, 3.2, 9.26], "O93": [0.72, 3.28, 9.84], "O234": [5.15, 3.67, 8.91], "O240": [2.85, 5.22, 9.63], "In37": [0.72, 5.41, 10.09], "O118": [3.32, 2.92, 11.12], "O253": [0.36, 1.43, 12.02], "Zn56": [1.51, 2.98, 11.84], "O116": [1.47, 4.94, 12.13]}}, "higher_forms_without_the_electronic_search": {"HSE06": [{"eV_higher": 0.03, "net_spin_moment_mu_B": 0, "new_bonds_angstrom": {"Ga10–O231": 2.06, "Ga35–O186": 2.1, "Zn44–O67": 2.13, "O67–Hf155": 2.25, "O71–Zn261": 1.98, "O120–Hf177": 2.13, "O127–Hf168": 2.23, "O127–O248": 1.46, "O127–Zn261": 2.13, "O135–Zn261": 1.91, "Hf152–O184": 2.34, "Hf171–O255": 2.55, "Hf178–O242": 2.47, "O202–Zn261": 1.97}, "broken_bonds_angstrom": {"Zn44–O134": 2.46, "Zn44–O231": 2.43, "Zn57–O193": 2.53, "O67–Hf141": 2.99, "O67–Hf145": 4.08, "O127–Hf163": 3.16, "O127–Hf165": 3.56}}], "r²SCAN": [{"eV_higher": 0.07, "net_spin_moment_mu_B": 0, "new_bonds_angstrom": {"Ga10–O231": 2.07, "Ga35–O186": 2.11, "Zn44–O67": 2.14, "O67–Hf155": 2.27, "O71–Zn261": 1.98, "O120–Hf177": 2.13, "O127–Hf168": 2.23, "O127–O248": 1.49, "O127–Zn261": 2.12, "O135–Zn261": 1.9, "Hf152–O184": 2.34, "Hf171–O255": 2.52, "Hf178–O242": 2.46, "O202–Zn261": 1.96}, "broken_bonds_angstrom": {"Zn44–O231": 2.43, "Zn57–O193": 2.5, "O67–Hf141": 3.01, "O67–Hf145": 4.09, "O127–Hf163": 3.16, "O127–Hf165": 3.55}}, {"eV_higher": 0.4, "net_spin_moment_mu_B": 0, "new_bonds_angstrom": {"O71–Zn261": 2.27, "O120–Hf177": 2.45, "O120–Zn261": 2.26, "O127–Zn261": 1.98, "O135–Zn261": 1.93, "Hf166–O184": 2.3, "O184–O202": 1.46, "O202–Zn261": 2.26, "O248–Zn261": 2.04}, "broken_bonds_angstrom": {"Hf141–O184": 3.05}}, {"eV_higher": 0.67, "net_spin_moment_mu_B": 0, "new_bonds_angstrom": {"Ga10–O231": 2.03, "Ga35–O186": 2.08, "Zn44–O67": 2.12, "Zn56–O93": 2.21, "O67–Hf155": 2.2, "O71–Zn261": 2.04, "O120–Hf177": 2.23, "O127–O202": 1.46, "O127–Zn261": 2.15, "O135–Zn261": 1.9, "Hf145–O202": 2.26, "Hf152–O184": 2.27, "Hf158–O202": 2.77, "Hf171–O255": 2.51, "Hf178–O242": 2.41, "O248–Zn261": 2.01}, "broken_bonds_angstrom": {"Ga6–O93": 2.64, "Zn44–O231": 2.54, "Zn56–O83": 2.48, "Zn57–O193": 2.48, "O67–Hf141": 3.11, "O67–Hf145": 4.17, "O127–Hf165": 3.95, "O127–Hf179": 4.76, "Hf163–O202": 2.92}}, {"eV_higher": 1.01, "net_spin_moment_mu_B": 0, "new_bonds_angstrom": {"Ga10–O231": 2.06, "Ga35–O186": 2.11, "Zn44–O67": 2.12, "O67–Hf155": 2.28, "O71–O127": 1.53, "O71–Zn261": 2.25, "O120–Hf177": 2.19, "O127–Zn261": 2.18, "O135–Zn261": 1.88, "Hf152–O184": 2.31, "Hf171–O255": 2.5, "Hf178–O242": 2.45, "O202–Zn261": 1.94, "O248–Zn261": 1.94}, "broken_bonds_angstrom": {"Zn44–O231": 2.41, "Zn57–O193": 2.53, "O67–Hf141": 2.97, "O67–Hf145": 4.12, "O71–Hf157": 3.14}}]}}, {"charge": "−1", "formation_energy_eV": {"HSE06": 10.6, "HISS": 11.67, "r²SCAN": 9.63}, "in_HSE06": {"net_spin_moment_mu_B": 1, "atoms": [{"atom": "Zn261", "bonds_angstrom": {"O135": 1.949, "O202": 2.036, "O248": 2.055, "O127": 2.182, "O71": 2.245}, "iao_charge": 1.53}, {"atom": "O97", "bonds_angstrom": {"Hf163": 2.109, "Hf172": 2.2, "Hf178": 2.303, "Hf179": 2.406}, "bond_angles_degrees": [98.2, 98.2, 101.6, 108.7, 121.6, 130.8], "iao_charge": -0.59, "iao_charge_in_the_clean_stack": -0.77}, {"atom": "O127", "bonds_angstrom": {"Hf179": 2.101, "Zn261": 2.182, "Hf165": 2.267, "Hf163": 2.329}, "bond_angles_degrees": [89.1, 89.7, 101.8, 102.8, 125.7, 139.7], "iao_charge": -0.71, "iao_charge_in_the_clean_stack": -0.77}, {"atom": "Ga6", "bonds_angstrom": {"O234": 1.858, "O118": 1.885, "O203": 1.888, "O75": 1.964, "O240": 2.129}, "iao_charge": 1.07, "iao_charge_in_the_clean_stack": 1.07}, {"atom": "O93", "bonds_angstrom": {"In24": 2.127, "In37": 2.137, "Zn56": 2.158, "In32": 2.374}, "bond_angles_degrees": [88.3, 92.4, 94.9, 95.3, 145.8, 161.1], "iao_charge": -0.95, "iao_charge_in_the_clean_stack": -0.83}, {"atom": "Zn44", "bonds_angstrom": {"O110": 1.999, "O230": 2.018, "O186": 2.056, "O67": 2.104}, "bond_angles_degrees": [75.4, 79.7, 82.7, 86.1, 121.4, 157.7], "iao_charge": 1.53, "iao_charge_in_the_clean_stack": 1.52}, {"atom": "O231", "bonds_angstrom": {"Ga10": 2.019, "In24": 2.116, "In32": 2.138}, "bond_angles_degrees": [103.1, 104.8, 112.4], "iao_charge": -0.86, "iao_charge_in_the_clean_stack": -0.94}, {"atom": "Zn50", "bonds_angstrom": {"O125": 1.978, "O230": 1.993, "O103": 1.998, "O70": 2.149}, "bond_angles_degrees": [83.1, 83.8, 88.8, 91.4, 119.8, 156.9], "iao_charge": 1.5, "iao_charge_in_the_clean_stack": 1.49}], "new_bonds_angstrom": {"Ga10–O231": 2.02, "Ga35–O186": 2.07, "Zn44–O67": 2.1, "Zn56–O93": 2.16, "O67–Hf155": 2.23, "O71–Zn261": 2.24, "O120–Hf177": 2.24, "O127–Zn261": 2.18, "O135–Zn261": 1.95, "Hf152–O184": 2.32, "Hf171–O255": 2.54, "Hf178–O242": 2.61, "O202–Zn261": 2.04, "O248–Zn261": 2.06}, "broken_bonds_angstrom": {"Ga6–O93": 2.75, "Zn44–O231": 2.54, "Zn50–O96": 2.48, "Zn56–O83": 2.58, "Zn57–O193": 2.54, "O67–Hf141": 3.07, "O67–Hf145": 4.12}, "largest_move_of_a_host_atom_angstrom": {"within 5 Å": 1.32, "beyond": 1.3}, "hirshfeld_spins": {"O97": 0.46, "O127": 0.39, "O242": 0.07}, "hyperfine_couplings_MHz": [{"atom": "O97", "isotope": "O-17", "isotropic": -57.4, "principal_values": [-228.7, 28.0, 28.4]}, {"atom": "O127", "isotope": "O-17", "isotropic": -57.4, "principal_values": [-196.1, 11.7, 12.2]}, {"atom": "O242", "isotope": "O-17", "isotropic": -39.0, "principal_values": [-66.2, -25.6, -25.1]}, {"atom": "O71", "isotope": "O-17", "isotropic": -9.8, "principal_values": [-18.5, -5.5, -5.4]}], "included_correction_for_periodic_images_eV": -0.02, "near_atoms_angstrom": {"Zn261": [0.04, 0.02, -0.11], "O135": [-1.05, 1.11, 1.08], "O202": [-0.35, -1.95, 0.25], "O248": [-1.02, 0.53, -1.8], "O71": [2.05, 0.33, 0.83], "O127": [1.45, -0.74, -1.59], "O120": [0.87, 2.53, -0.99], "Hf163": [0.61, -2.89, -1.27], "Hf141": [-2.22, 0.29, 2.53], "O88": [-0.9, -2.16, -2.53], "Hf168": [-0.14, 2.12, -2.72], "O184": [-0.45, -0.42, 3.42], "Hf154": [2.59, 2.33, 0.18], "O126": [-2.69, -1.52, 1.65], "Hf165": [3.39, -0.83, -0.43], "O200": [1.03, 3.06, 1.52], "Hf164": [-2.45, -0.74, -2.53], "Hf179": [2.52, -0.08, -3.27], "O97": [1.65, -2.31, -3.01], "Hf178": [-0.14, -2.27, -4.46], "O67": [-1.24, 1.18, 5.29], "Hf172": [3.55, -3.41, -3.1], "O186": [-3.54, 2.37, 5.93], "Zn44": [-2.18, 1.44, 7.16], "O110": [-2.11, -0.56, 7.31], "O125": [-1.09, -5.21, 5.61], "O230": [-1.48, 3.32, 6.97], "Ga10": [1.98, 0.39, 7.86], "O231": [0.19, 1.31, 8.07], "In32": [0.55, 3.34, 7.49], "O75": [2.69, 3.8, 7.54], "Zn50": [-1.96, 5.22, 7.3], "O203": [3.29, 1.38, 8.74], "O70": [0.05, 5.35, 8.07], "In24": [-0.4, 1.49, 10.09], "O103": [-3.44, 4.6, 8.49], "Ga6": [3.41, 3.19, 9.26], "O93": [0.73, 3.28, 9.85], "O234": [5.17, 3.67, 8.91], "O240": [2.87, 5.22, 9.63], "In37": [0.74, 5.41, 10.09], "O118": [3.33, 2.91, 11.12], "Zn56": [1.52, 2.97, 11.84]}}, "change of HSE06's formation energy in a cell of twice the area, eV": 0.05, "higher_forms_without_the_electronic_search": {"r²SCAN": [{"eV_higher": 0.36, "net_spin_moment_mu_B": 1, "new_bonds_angstrom": {"Ga10–O231": 2.06, "Ga35–O186": 2.08, "Zn44–O67": 2.11, "O67–Hf155": 2.26, "O71–Zn261": 2.18, "O120–Hf177": 2.13, "O127–Hf168": 2.17, "O127–Zn261": 2.01, "O135–Zn261": 1.93, "Hf152–O184": 2.31, "Hf171–O255": 2.48, "Hf178–O242": 2.5, "O202–Zn261": 2.0, "O248–Zn261": 2.3}, "broken_bonds_angstrom": {"Zn44–O231": 2.46, "O67–Hf141": 3.09, "O67–Hf145": 4.12, "O127–Hf163": 3.17, "O127–Hf165": 3.16}}, {"eV_higher": 0.88, "net_spin_moment_mu_B": 1, "new_bonds_angstrom": {"O120–Hf177": 2.27, "O127–Zn261": 1.98, "O135–Zn261": 1.92, "Hf166–O184": 2.47, "Hf171–O255": 2.5, "O202–Zn261": 2.09, "O248–Zn261": 2.09}}]}}, {"charge": "−2", "formation_energy_eV": {"HSE06": 11.74, "HISS": 13.23, "r²SCAN": 10.04}, "in_HSE06": {"net_spin_moment_mu_B": 0, "atoms": [{"atom": "Zn261", "bonds_angstrom": {"O135": 1.939, "O127": 1.998, "O202": 2.046, "O248": 2.061}, "bond_angles_degrees": [84.8, 86.8, 94.8, 106.9, 109.2, 164.6], "iao_charge": 1.53}, {"atom": "Ga6", "bonds_angstrom": {"O234": 1.885, "O203": 1.889, "O118": 1.896, "O75": 1.981, "O240": 2.111}, "iao_charge": 1.07, "iao_charge_in_the_clean_stack": 1.07}, {"atom": "O93", "bonds_angstrom": {"In24": 2.117, "In37": 2.124, "In32": 2.269}, "bond_angles_degrees": [97.7, 98.3, 139.3], "iao_charge": -0.88, "iao_charge_in_the_clean_stack": -0.83}, {"atom": "Zn44", "bonds_angstrom": {"O110": 2.014, "O230": 2.027, "O186": 2.062, "O67": 2.084}, "bond_angles_degrees": [74.9, 80.0, 83.5, 86.3, 120.1, 160.0], "iao_charge": 1.53, "iao_charge_in_the_clean_stack": 1.52}, {"atom": "O231", "bonds_angstrom": {"Ga10": 2.061, "In24": 2.116, "In32": 2.192, "Ga13": 2.283}, "bond_angles_degrees": [79.1, 91.1, 100.8, 102.0, 109.4, 166.8], "iao_charge": -0.86, "iao_charge_in_the_clean_stack": -0.94}, {"atom": "O67", "bonds_angstrom": {"Hf152": 2.023, "Zn44": 2.084, "Zn53": 2.12, "Hf155": 2.246}, "bond_angles_degrees": [87.4, 89.5, 99.1, 108.2, 127.0, 147.8], "iao_charge": -1.01, "iao_charge_in_the_clean_stack": -0.92}, {"atom": "Hf141", "bonds_angstrom": {"O135": 2.026, "O189": 2.056, "O126": 2.065, "O208": 2.102, "O184": 2.114, "O94": 2.171}, "iao_charge": 1.51, "iao_charge_in_the_clean_stack": 1.54}, {"atom": "Hf145", "bonds_angstrom": {"O184": 2.014, "O219": 2.027, "O225": 2.038, "O204": 2.079, "O258": 2.135, "O224": 2.279}, "iao_charge": 1.53, "iao_charge_in_the_clean_stack": 1.54}], "new_bonds_angstrom": {"Ga10–O231": 2.06, "Ga35–O186": 2.06, "Zn44–O67": 2.08, "O67–Hf155": 2.25, "O120–Hf177": 2.26, "O127–Zn261": 2.0, "O135–Zn261": 1.94, "Hf152–O184": 2.31, "Hf171–O255": 2.47, "Hf178–O242": 2.66, "O202–Zn261": 2.05, "O248–Zn261": 2.06}, "broken_bonds_angstrom": {"Ga6–O93": 2.54, "Zn44–O231": 2.44, "O67–Hf141": 3.12, "O67–Hf145": 4.13}, "largest_move_of_a_host_atom_angstrom": {"within 5 Å": 1.34, "beyond": 1.35}, "included_correction_for_periodic_images_eV": 0.09, "near_atoms_angstrom": {"Zn261": [0.0, 0.05, -0.15], "O135": [-1.05, 1.14, 1.07], "O202": [-0.36, -1.93, 0.23], "O127": [1.4, -0.63, -1.4], "O248": [-1.09, 0.56, -1.82], "O71": [2.12, 0.43, 0.93], "O120": [0.85, 2.58, -0.97], "Hf163": [0.68, -2.78, -1.32], "Hf141": [-2.22, 0.31, 2.5], "O88": [-0.9, -2.13, -2.53], "Hf168": [-0.16, 2.14, -2.7], "O184": [-0.44, -0.38, 3.42], "Hf165": [3.36, -0.76, -0.39], "O126": [-2.69, -1.5, 1.63], "Hf154": [2.58, 2.37, 0.19], "O200": [1.02, 3.09, 1.55], "Hf164": [-2.47, -0.74, -2.56], "Hf145": [0.41, -2.19, 3.63], "O189": [-2.24, 2.28, 3.08], "O208": [-4.07, 0.74, 1.61], "O219": [-0.66, -3.62, 2.66], "O258": [2.17, -3.02, 2.76], "O224": [2.05, -0.7, 4.14], "Hf152": [0.74, 0.88, 4.96], "O94": [-3.42, -0.35, 4.18], "O67": [-1.23, 1.2, 5.32], "O204": [-1.22, -2.55, 4.87], "Zn53": [-1.89, -0.81, 5.39], "Hf155": [-1.69, 3.34, 4.81], "O225": [1.42, -3.0, 5.2], "O186": [-3.52, 2.39, 5.97], "Zn44": [-2.13, 1.46, 7.18], "O110": [-2.1, -0.55, 7.33], "O230": [-1.47, 3.37, 6.97], "Ga10": [1.99, 0.4, 7.85], "O231": [0.14, 1.28, 8.06], "In32": [0.56, 3.36, 7.48], "Ga13": [-0.42, -0.93, 8.16], "O75": [2.7, 3.84, 7.53], "O203": [3.28, 1.4, 8.74], "In24": [-0.29, 1.53, 10.12], "O93": [0.84, 3.27, 9.73], "Ga6": [3.34, 3.21, 9.29], "O234": [5.13, 3.67, 8.92], "O240": [2.89, 5.24, 9.66], "In37": [0.76, 5.36, 10.1], "O118": [3.32, 2.87, 11.16]}}, "change of HSE06's formation energy in a cell of twice the area, eV": -0.14}], "to_add_to_HSE06's_formation_energies_eV": {"with Hf from amorphous HfO₂ that is in equilibrium with the element O": -10.39}, "charges_tried_and_not_held": {"r²SCAN": {"+4": "a hole lay in the stack's own filled states, wholly or in part", "+3": "a hole lay in the stack's own filled states, wholly or in part"}}, "agreement_of_the_functionals": {"formation_energies_of_one_sign": "5 of 5"}, "run_times": ["r²SCAN relaxation in our DFT code, 7 runs (260 atoms): 211 to 820 s each on 16 vCPUs (AMD EPYC, AMD EPYC 9755, Intel Xeon).", "search of the defect's forms with the learned potential PET-MAD, 2 runs (260 atoms): 291 to 359 s each on 16 vCPUs (AMD EPYC).", "r²SCAN single point with a search for lower states in our DFT code (260 atoms): 201 s on 32 vCPUs (AMD EPYC).", "r²SCAN rough single points on the proposed forms in our DFT code, 6 runs (260 atoms): 74 to 582 s each on 16 vCPUs (AMD EPYC 9755, Intel Xeon, Intel Xeon 6975P-C).", "r²SCAN relaxation in our DFT code, 23 runs (260 atoms): 15 to 46 s each on one H100.", "relaxations with a learned potential, and not DFT, 10 runs (260 atoms): 4 to 17 s each on one shared H100.", "r²SCAN single point with a search for lower states in our DFT code, 5 runs (260 atoms): 18 to 20 s each on one H100.", "HSE06 relaxation in our DFT code (260 atoms): 405 s on 32 vCPUs (AMD EPYC).", "HSE06 single point with a search for lower states in our DFT code (260 atoms): 1,134 s on 32 vCPUs (AMD EPYC).", "HSE06 relaxation in our DFT code, 13 runs (260 to 520 atoms): 24 to 159 s each on one H100.", "HSE06 single point with a search for lower states in our DFT code, 7 runs (260 atoms): 60 to 150 s each on one H100.", "HISS single point with a search for lower states in our DFT code, 5 runs (260 atoms): 75 to 83 s each on one H100.", "HISS single point with a search for lower states in our DFT code (260 atoms): 1,857 s on 32 vCPUs (Intel Xeon).", "TASK single point with a search for lower states in our DFT code, 5 runs (260 atoms): 19 to 21 s each on one H100.", "TASK single point with a search for lower states in our DFT code (260 atoms): 219 s on 32 vCPUs (AMD EPYC).", "HSE06 relaxation in our DFT code (520 atoms): 54 s on one H200."]}